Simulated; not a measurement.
{"formula": "Rh3PtB2", "space_group": "Pm", "property": "electric field gradients and quadrupole couplings", "method": {"name": "r²SCAN", "program": "dft", "known_error": "These runs use's own PAW data, which differ from the ground state's."}, "notes": ["The gradients are for atoms at rest. Vzz is the tensor's principal value of largest size. A coupling is the size of eQVzz/h, for the isotope's tabulated quadrupole moment Q (Stone, IAEA, INDC(NDS)-0833, 2021). A site's number counts its element's sites in the structure's order.", "Spin–orbit coupling is left out, which can move the gradients at and beside Pt. In our tests it moved some heavy elements' by next to nothing, and Bi's in Bi₂Se₃ by over half.", "We haven't compared a gradient at Pt with measurement, so the known error doesn't cover it."], "values": {"sites": {"Rh1": {"Vzz_1e21_V_per_m2": -4.46, "asymmetry": 0.32}, "Rh2": {"Vzz_1e21_V_per_m2": -1.11, "asymmetry": 0.17}, "Rh3": {"Vzz_1e21_V_per_m2": -4.2, "asymmetry": 0.32}, "Pt": {"Vzz_1e21_V_per_m2": -11.2, "asymmetry": 0.77, "Vzz_axis": "at 19° to its shortest bond (to B)"}, "B1": {"Vzz_1e21_V_per_m2": 0.6, "asymmetry": 0.11, "isotope": "11B", "quadrupole_coupling_size_MHz": 0.584, "highest_NQR_line_MHz": 0.293}, "B2": {"Vzz_1e21_V_per_m2": 0.6, "asymmetry": 0.48, "isotope": "11B", "quadrupole_coupling_size_MHz": 0.589, "highest_NQR_line_MHz": 0.305}}}, "structure": {"cell": {"a": 4.521, "b": 3.222, "c": 5.01, "beta": 90.45}, "sites": [["Rh", "1a", 0, 0, 0], ["Rh", "1a", 0.2314, 0, 0.5086], ["Rh", "1b", 0.499, 0.5, 0.035], ["Pt", "1b", 0.7345, 0.5, 0.5292], ["B", "1a", 0.589, 0, 0.785], ["B", "1b", 0.0989, 0.5, 0.2549]], "relaxed_in": "r²SCAN", "starting_structure": "a calculated one from the Open Quantum Materials Database"}, "ground_state": {"method": "r²SCAN", "program": "dft", "energy_above_hull_meV_per_atom": 18, "magnetic_order": "none"}, "notes_on_the_results": {"notes": ["By Löwdin's projections in the DFT code, Pt's d orbitals hold 8.81 electrons, and dxy + dx²−y² − (dxz + dyz)/2 − dz² is +0.11, with z along the axis of Vzz. These counts move charge from anions to cations, so they compare only between sites with like neighbours, and to about 0.03 electron. A positive imbalance makes Vzz more positive, but uneven p orbitals, which aren't counted, often outweigh it.", "The gradient at Pt is what is left of large parts that cancel.", "At Rh1, Rh2, Rh3, B1 and B2, a coarser mesh of k-points may change the gradient by up to a quarter, or by 0.04 × 10²¹ V/m² where it is small."]}, "run_times": {"this_property": ["r²SCAN single point with electric field gradients (6 atoms, 5,148 k-points): 3.7 min on 4 vCPUs (Intel Xeon).", "r²SCAN single point with electric field gradients on a coarser k-mesh as a check (6 atoms, 2,520 k-points): 58 s on 4 vCPUs (Intel Xeon).", "r²SCAN single point (6 atoms, 1,200 k-points): 46 s on 4 vCPUs (AMD EPYC).", "Together these used 22 vCPU-minutes."]}}